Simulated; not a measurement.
{"material": "Au(001) on Mo-ended MoB₂(0001) (rhombohedral MoB₂ structure)", "family": "metal films on borides", "design": {"metal": "Au(001)", "substrate": "MoB2(0001):Mo"}, "interface": "Au(001) on Mo-ended MoB₂(0001) (rhombohedral MoB₂ structure)", "metal_structure": "fcc", "model": "A clean film on a clean face, at 0 K. It is strained to a common cell with at least six of its atoms to a layer, and never to a smaller one or a multiple of that, even where the two lattices match, so it usually meets the face at many different sites. The work of adhesion is the work to part them, or twice the metal's surface energy if that is less. The contact angle follows from it by the Young–Dupré equation.", "method": "r²SCAN+rVV10 with PAW at 450 eV, in the DFT code. The learned potential PET-MAD searched for the face's reconstruction and the film's placing, and DFT relaxed the lowest that it found, with the ceramic's lower half held and the film's outer layers rigid. There is no dipole correction. Each material's crystal and surface energy, and an insulator's band edges, were calculated once beforehand, and aren't among this design's timed runs.", "check_against_measurements": {"summary": "The work of adhesion was compared with published wetting, mostly read at second hand (Samsonov 1973, Passerone 2006 and 2007, and others). Nearly all is of liquid drops, whose works were divided by 0.78, the median ratio of the liquids' measured tensions to the calculated surface energies. On 18 pairs, changes were 1.21 J/m² off, against 1.36 for predicting none. All 18 were calculated to wet fully, though 13 were measured at over 90°, perhaps on oxidised faces. Each value is then twice the metal's surface energy, whatever the substrate. With one disputed pair, Cu on TiB₂, the method is no better than predicting no change. The height is unchecked. Those pairs are all on TiB₂, ZrB₂ and HfB₂, so the other borides are unchecked, as are films of Sb, Bi and compounds.", "properties": {"work of adhesion": {"bar": "missed, with an error in a change of 1.21 J/m² where at most 0.45 was allowed, and 55% of signs right where 80% were needed", "least_change_taken_as_resolved": "1.3 J/m²"}}}, "warnings": ["This face's ending names its highest atoms, or an ionic crystal's highest cation, which needn't make up its whole outer plane."], "caution": "Some of these results are doubtful; see the notes after them.", "work_of_adhesion_J_per_m2": 2.79, "work_to_part_J_per_m2": 3.74, "work_to_part_before_sides_relax_J_per_m2": 4.17, "work_to_part_by_PET_MAD_J_per_m2": 3.21, "given_back_as_sides_relax_J_per_m2": {"film": 0.39, "ceramic": 0.04}, "contact_angle_degrees": 0, "metal_surface_energy_J_per_m2": 1.39, "ceramic_surface_energy_mean_of_both_faces_J_per_m2": 3.67, "first_layer_above_highest_ceramic_atom_angstrom": 2.16, "first_layer_to_nearest_ceramic_atom": {"Au–B": {"least_angstrom": 3.59, "mean_angstrom": 3.69, "film_atoms": 11, "film_atoms_near_the_least": 11, "near_means_within_angstrom": 0.35}, "Au–Mo": {"least_angstrom": 2.71, "mean_angstrom": 2.75, "film_atoms": 11, "film_atoms_near_the_least": 11, "near_means_within_angstrom": 0.35}}, "in_the_top_angstrom_of_a_cell_of_the_bare_face": "1 Mo", "area_angstrom2": 94.1, "film_principal_strains": [0.038, -0.0193], "angle_as_laid_between_film_shortest_in_plane_bond_and_face_shortest_repeat_degrees": 13.9, "k_mesh": [3, 3, 1], "crystals": ["MoB₂ is indexed in R-3m, with a = 3.010 Å, c = 20.848 Å, as DFT relaxed it. It started from the Materials Project's entry mp-2331, which PET-MAD relaxed first."], "structure_relaxed_by_PET_MAD": {"cell_angstrom": [[-9.029, 0.0, 0.0], [3.01, -10.426, 0.0], [0.0, 0.0, 32.037]], "elements": ["B", "B", "B", "B", "B", "B", "B", "B", "B", "B", "B", "B", "B", "B", "B", "B", "B", "B", "B", "B", "B", "B", "B", "B", "Mo", "Mo", "Mo", "Mo", "Mo", "Mo", "Mo", "Mo", "Mo", "Mo", "Mo", "Mo", "B", "B", "B", "B", "B", "B", "B", "B", "B", "B", "B", "B", "B", "B", "B", "B", "B", "B", "B", "B", "B", "B", "B", "B", "Mo", "Mo", "Mo", "Mo", "Mo", "Mo", "Mo", "Mo", "Mo", "Mo", "Mo", "Mo", "B", "B", "B", "B", "B", "B", "B", "B", "B", "B", "B", "B", "B", "B", "B", "B", "B", "B", "B", "B", "B", "B", "B", "B", "Mo", "Mo", "Mo", "Mo", "Mo", "Mo", "Mo", "Mo", "Mo", "Mo", "Mo", "Mo", "B", "B", "B", "B", "B", "B", "B", "B", "B", "B", "B", "B", "B", "B", "B", "B", "B", "B", "B", "B", "B", "B", "B", "B", "Mo", "Mo", "Mo", "Mo", "Mo", "Mo", "Mo", "Mo", "Mo", "Mo", "Mo", "Mo", "Au", "Au", "Au", "Au", "Au", "Au", "Au", "Au", "Au", "Au", "Au", "Au", "Au", "Au", "Au", "Au", "Au", "Au", "Au", "Au", "Au", "Au", "Au", "Au", "Au", "Au", "Au", "Au", "Au", "Au", "Au", "Au", "Au", "Au", "Au", "Au", "Au", "Au", "Au", "Au", "Au", "Au", "Au", "Au"], "positions_angstrom": [[-3.009, -6.948, 5.5], [-4.514, -4.341, 5.5], [-6.018, -1.735, 5.5], [0.001, -6.948, 5.5], [-1.504, -4.341, 5.5], [-3.009, -1.735, 5.5], [-1.504, -9.554, 5.5], [-6.018, -6.948, 5.5], [-7.523, -4.341, 5.5], [0.001, -1.735, 5.5], [1.506, -9.554, 5.5], [-4.514, -9.554, 5.5], [-4.514, -7.816, 5.51], [-6.018, -5.21, 5.51], [-7.523, -2.603, 5.51], [-1.504, -7.816, 5.51], [-3.009, -5.21, 5.51], [-4.514, -2.603, 5.51], [-3.009, -10.422, 5.51], [1.506, -7.816, 5.51], [0.001, -5.21, 5.51], [-1.504, -2.603, 5.51], [0.001, -10.422, 5.51], [-6.018, -10.422, 5.51], [-4.514, -6.079, 7.093], [-6.019, -3.473, 7.093], [-7.524, -0.866, 7.093], [-1.504, -6.079, 7.093], [-3.009, -3.473, 7.093], [-4.514, -0.866, 7.093], [-3.009, -8.686, 7.093], [1.505, -6.079, 7.093], [0.0, -3.473, 7.093], [-1.504, -0.866, 7.093], [0.0, -8.686, 7.093], [-6.019, -8.686, 7.093], [-4.514, -7.818, 8.689], [-6.019, -5.212, 8.689], [-7.524, -2.605, 8.689], [-1.505, -7.818, 8.689], [-3.01, -5.212, 8.689], [-4.514, -2.605, 8.689], [-3.01, -10.424, 8.689], [1.505, -7.818, 8.689], [-0.0, -5.212, 8.689], [-1.505, -2.605, 8.689], [-0.0, -10.424, 8.689], [-6.019, -10.424, 8.689], [-4.513, -6.08, 9.286], [-6.018, -3.474, 9.286], [-7.523, -0.868, 9.286], [-1.504, -6.08, 9.286], [-3.008, -3.474, 9.286], [-4.513, -0.868, 9.286], [-3.008, -8.687, 9.286], [1.506, -6.08, 9.286], [0.001, -3.474, 9.286], [-1.504, -0.868, 9.286], [0.001, -8.687, 9.286], [-6.018, -8.687, 9.286], [-4.514, -7.819, 10.894], [-6.019, -5.213, 10.894], [-7.524, -2.606, 10.894], [-1.505, -7.819, 10.894], [-3.01, -5.213, 10.894], [-4.514, -2.606, 10.894], [-6.019, 0.0, 10.894], [1.505, -7.819, 10.894], [-0.0, -5.213, 10.894], [-1.505, -2.606, 10.894], [-3.01, 0.0, 10.894], [0.0, 0.0, 10.894], [-4.513, -6.082, 12.447], [-6.018, -3.476, 12.448], [-7.524, -0.872, 12.446], [-1.505, -6.083, 12.446], [-3.008, -3.476, 12.449], [-4.515, -0.871, 12.447], [-3.011, -8.69, 12.445], [1.506, -6.082, 12.446], [0.001, -3.477, 12.448], [-1.505, -0.872, 12.447], [-0.002, -8.69, 12.445], [-6.019, -8.69, 12.445], [-3.01, -6.951, 12.493], [-4.512, -4.344, 12.495], [-6.019, -1.74, 12.494], [-0.001, -6.951, 12.49], [-1.503, -4.345, 12.496], [-3.008, -1.739, 12.495], [-1.506, -9.559, 12.492], [-6.018, -6.95, 12.491], [-7.522, -4.345, 12.494], [0.001, -1.74, 12.495], [1.504, -9.56, 12.49], [-4.515, -9.559, 12.493], [-4.516, -7.82, 14.039], [-6.013, -5.211, 14.042], [-7.522, -2.609, 14.044], [-1.51, -7.822, 14.036], [-3.003, -5.212, 14.043], [-4.509, -2.605, 14.043], [-3.014, -10.429, 14.039], [1.504, -7.821, 14.026], [0.003, -5.217, 14.042], [-1.499, -2.609, 14.047], [-0.001, -10.428, 14.04], [-6.02, -10.429, 14.04], [-3.019, -6.949, 15.642], [-4.503, -4.338, 15.64], [-6.023, -1.74, 15.644], [-0.014, -6.96, 15.625], [-1.492, -4.349, 15.652], [-3.003, -1.735, 15.646], [-1.521, -9.564, 15.632], [-6.022, -6.946, 15.628], [-7.521, -4.349, 15.638], [0.001, -1.739, 15.652], [1.499, -9.562, 15.624], [-4.526, -9.557, 15.641], [-4.53, -7.819, 16.281], [-6.005, -5.207, 16.282], [-7.526, -2.615, 16.287], [-1.53, -7.831, 16.275], [-2.988, -5.212, 16.289], [-4.505, -2.594, 16.287], [-6.042, -0.008, 16.28], [1.496, -7.824, 16.25], [0.007, -5.237, 16.285], [-1.491, -2.609, 16.296], [-3.018, 0.002, 16.28], [-0.008, -0.004, 16.28], [-3.044, -6.942, 17.794], [-4.449, -4.306, 17.785], [-6.03, -1.744, 17.799], [0.001, -7.033, 17.766], [-1.449, -4.343, 17.81], [-2.975, -1.73, 17.801], [-1.54, -9.57, 17.781], [-6.068, -6.957, 17.771], [-7.513, -4.371, 17.791], [0.019, -1.732, 17.814], [1.507, -9.516, 17.768], [-4.56, -9.552, 17.799], [-4.502, -13.13, 20.037], [-8.849, -5.482, 20.0], [-4.659, -7.786, 20.008], [-6.139, -10.306, 20.079], [-7.458, -13.014, 20.078], [-8.915, -15.621, 20.017], [-9.038, -10.263, 19.974], [-10.47, -12.949, 19.995], [-2.893, -15.619, 19.922], [-10.63, -7.871, 19.969], [-3.137, -10.462, 20.038], [-2.718, -13.013, 22.404], [-3.603, -15.918, 22.454], [-3.79, -6.347, 22.37], [-4.498, -9.201, 22.385], [-5.356, -11.929, 22.386], [-6.245, -14.662, 22.385], [-7.251, -8.298, 22.244], [-8.052, -11.082, 22.393], [-9.01, -13.889, 22.339], [-9.9, -7.12, 22.424], [-10.736, -10.036, 22.363], [-4.419, -13.89, 24.487], [-8.25, -6.308, 24.487], [-5.514, -7.256, 24.487], [-6.334, -10.099, 24.487], [-7.155, -12.943, 24.487], [-7.976, -15.786, 24.487], [-9.07, -9.152, 24.487], [-9.891, -11.995, 24.487], [-1.683, -14.838, 24.487], [-11.806, -8.204, 24.487], [-3.598, -11.047, 24.487], [-2.641, -12.943, 26.537], [-3.461, -15.786, 26.537], [-3.735, -6.308, 26.537], [-4.556, -9.152, 26.537], [-5.377, -11.995, 26.537], [-6.197, -14.838, 26.537], [-7.292, -8.204, 26.537], [-8.113, -11.047, 26.537], [-8.933, -13.89, 26.537], [-10.028, -7.256, 26.537], [-10.849, -10.099, 26.537]]}, "structure_relaxed_by_DFT": {"cell_angstrom": [[-9.029, 0.0, 0.0], [3.01, -10.426, 0.0], [0.0, 0.0, 32.037]], "elements": ["B", "B", "B", "B", "B", "B", "B", "B", "B", "B", "B", "B", "B", "B", "B", "B", "B", "B", "B", "B", "B", "B", "B", "B", "Mo", "Mo", "Mo", "Mo", "Mo", "Mo", "Mo", "Mo", "Mo", "Mo", "Mo", "Mo", "B", "B", "B", "B", "B", "B", "B", "B", "B", "B", "B", "B", "B", "B", "B", "B", "B", "B", "B", "B", "B", "B", "B", "B", "Mo", "Mo", "Mo", "Mo", "Mo", "Mo", "Mo", "Mo", "Mo", "Mo", "Mo", "Mo", "B", "B", "B", "B", "B", "B", "B", "B", "B", "B", "B", "B", "B", "B", "B", "B", "B", "B", "B", "B", "B", "B", "B", "B", "Mo", "Mo", "Mo", "Mo", "Mo", "Mo", "Mo", "Mo", "Mo", "Mo", "Mo", "Mo", "B", "B", "B", "B", "B", "B", "B", "B", "B", "B", "B", "B", "B", "B", "B", "B", "B", "B", "B", "B", "B", "B", "B", "B", "Mo", "Mo", "Mo", "Mo", "Mo", "Mo", "Mo", "Mo", "Mo", "Mo", "Mo", "Mo", "Au", "Au", "Au", "Au", "Au", "Au", "Au", "Au", "Au", "Au", "Au", "Au", "Au", "Au", "Au", "Au", "Au", "Au", "Au", "Au", "Au", "Au", "Au", "Au", "Au", "Au", "Au", "Au", "Au", "Au", "Au", "Au", "Au", "Au", "Au", "Au", "Au", "Au", "Au", "Au", "Au", "Au", "Au", "Au"], "positions_angstrom": [[-3.009, -6.948, 5.5], [-4.514, -4.341, 5.5], [-6.018, -1.735, 5.5], [0.001, -6.948, 5.5], [-1.504, -4.341, 5.5], [-3.009, -1.735, 5.5], [-1.504, -9.554, 5.5], [-6.018, -6.948, 5.5], [-7.523, -4.341, 5.5], [0.001, -1.735, 5.5], [1.506, -9.554, 5.5], [-4.514, -9.554, 5.5], [-4.514, -7.816, 5.51], [-6.018, -5.21, 5.51], [-7.523, -2.603, 5.51], [-1.504, -7.816, 5.51], [-3.009, -5.21, 5.51], [-4.514, -2.603, 5.51], [-3.009, -10.422, 5.51], [1.506, -7.816, 5.51], [0.001, -5.21, 5.51], [-1.504, -2.603, 5.51], [0.001, -10.422, 5.51], [-6.018, -10.422, 5.51], [-4.514, -6.079, 7.093], [-6.019, -3.473, 7.093], [-7.524, -0.866, 7.093], [-1.504, -6.079, 7.093], [-3.009, -3.473, 7.093], [-4.514, -0.866, 7.093], [-3.009, -8.686, 7.093], [1.505, -6.079, 7.093], [0.0, -3.473, 7.093], [-1.504, -0.866, 7.093], [0.0, -8.686, 7.093], [-6.019, -8.686, 7.093], [-4.514, -7.818, 8.689], [-6.019, -5.212, 8.689], [-7.524, -2.605, 8.689], [-1.505, -7.818, 8.689], [-3.01, -5.212, 8.689], [-4.514, -2.605, 8.689], [-3.01, -10.424, 8.689], [1.505, -7.818, 8.689], [0.0, -5.212, 8.689], [-1.505, -2.605, 8.689], [0.0, -10.424, 8.689], [-6.019, -10.424, 8.689], [-4.513, -6.08, 9.286], [-6.018, -3.474, 9.286], [-7.523, -0.868, 9.286], [-1.504, -6.08, 9.286], [-3.008, -3.474, 9.286], [-4.513, -0.868, 9.286], [-3.008, -8.687, 9.286], [1.506, -6.08, 9.286], [0.001, -3.474, 9.286], [-1.504, -0.868, 9.286], [0.001, -8.687, 9.286], [-6.018, -8.687, 9.286], [-4.514, -7.819, 10.894], [-6.019, -5.213, 10.894], [-7.524, -2.606, 10.894], [-1.505, -7.819, 10.894], [-3.01, -5.213, 10.894], [-4.514, -2.606, 10.894], [-6.019, 0.0, 10.894], [1.505, -7.819, 10.894], [0.0, -5.213, 10.894], [-1.505, -2.606, 10.894], [-3.01, 0.0, 10.894], [0.0, 0.0, 10.894], [-4.511, -6.081, 12.438], [-6.017, -3.476, 12.441], [-7.525, -0.872, 12.438], [-1.504, -6.083, 12.436], [-3.007, -3.476, 12.442], [-4.515, -0.871, 12.438], [-3.011, -8.69, 12.436], [1.507, -6.082, 12.437], [0.001, -3.477, 12.44], [-1.505, -0.872, 12.438], [-0.001, -8.69, 12.436], [-6.019, -8.69, 12.437], [-3.009, -6.952, 12.498], [-4.511, -4.344, 12.5], [-6.019, -1.74, 12.497], [0.0, -6.952, 12.493], [-1.502, -4.345, 12.5], [-3.008, -1.739, 12.499], [-1.506, -9.56, 12.494], [-6.017, -6.951, 12.493], [-7.522, -4.345, 12.497], [-0.0, -1.74, 12.499], [1.504, -9.559, 12.493], [-4.516, -9.56, 12.495], [-4.516, -7.822, 14.037], [-6.013, -5.215, 14.04], [-7.524, -2.612, 14.042], [-1.508, -7.825, 14.035], [-3.001, -5.214, 14.041], [-4.51, -2.606, 14.041], [-3.015, -10.431, 14.037], [1.504, -7.822, 14.019], [0.005, -5.22, 14.04], [-1.498, -2.609, 14.047], [-0.001, -10.428, 14.038], [-6.022, -10.429, 14.041], [-3.012, -6.952, 15.675], [-4.496, -4.347, 15.673], [-6.017, -1.75, 15.671], [-0.008, -6.966, 15.656], [-1.485, -4.353, 15.685], [-2.996, -1.739, 15.68], [-1.519, -9.571, 15.657], [-6.019, -6.953, 15.658], [-7.515, -4.355, 15.666], [0.006, -1.74, 15.686], [1.499, -9.564, 15.657], [-4.523, -9.561, 15.665], [-4.524, -7.82, 16.296], [-6.001, -5.216, 16.298], [-7.521, -2.62, 16.302], [-1.521, -7.834, 16.29], [-2.983, -5.215, 16.306], [-4.499, -2.601, 16.302], [-6.038, -0.015, 16.29], [1.499, -7.828, 16.25], [0.012, -5.241, 16.299], [-1.486, -2.608, 16.311], [-3.015, -0.001, 16.294], [-0.009, -0.001, 16.296], [-3.032, -6.951, 17.797], [-4.45, -4.324, 17.791], [-6.032, -1.755, 17.8], [0.029, -7.041, 17.775], [-1.441, -4.339, 17.816], [-2.97, -1.727, 17.807], [-1.543, -9.58, 17.782], [-6.078, -6.985, 17.777], [-7.511, -4.378, 17.796], [0.022, -1.728, 17.824], [1.498, -9.501, 17.781], [-4.554, -9.561, 17.8], [-4.485, -13.153, 20.021], [-8.869, -5.479, 19.981], [-4.624, -7.772, 19.976], [-6.14, -10.277, 20.055], [-7.463, -12.987, 20.064], [-8.918, -15.614, 19.988], [-9.057, -10.278, 19.951], [-10.467, -12.985, 19.966], [-2.9, -15.647, 19.885], [-10.605, -7.886, 19.929], [-3.14, -10.478, 20.007], [-2.734, -12.901, 22.343], [-3.623, -15.852, 22.392], [-3.825, -6.316, 22.303], [-4.537, -9.175, 22.324], [-5.395, -11.898, 22.299], [-6.266, -14.616, 22.307], [-7.273, -8.246, 22.074], [-8.074, -11.045, 22.338], [-9.035, -13.864, 22.272], [-9.919, -7.051, 22.341], [-10.752, -9.936, 22.282], [-4.443, -13.847, 24.35], [-8.273, -6.265, 24.35], [-5.537, -7.213, 24.35], [-6.358, -10.056, 24.35], [-7.179, -12.9, 24.35], [-8.0, -15.743, 24.35], [-9.094, -9.108, 24.35], [-9.915, -11.952, 24.35], [-1.707, -14.795, 24.35], [-11.83, -8.161, 24.35], [-3.622, -11.004, 24.35], [-2.664, -12.9, 26.4], [-3.485, -15.743, 26.4], [-3.759, -6.265, 26.4], [-4.58, -9.108, 26.4], [-5.4, -11.952, 26.4], [-6.221, -14.795, 26.4], [-7.316, -8.161, 26.4], [-8.136, -11.004, 26.4], [-8.957, -13.847, 26.4], [-10.052, -7.213, 26.4], [-10.872, -10.056, 26.4]]}, "work_of_adhesion_is_capped": "The calculated work to part is larger than the metal's own work of cohesion, so the work of adhesion is the latter. The work to part is the interface's, and a margin of under about 0.1 J/m² doesn't settle which would break first.", "notes_on_the_results": {"warnings": ["The first layer's atoms have moved sideways against one another by 1.0 Å in rms, so that layer has turned or rearranged under the rest of the film, and the results are for that structure. In PET-MAD this placing takes 3.21 J/m² to part, against a median of 3.20 for all 16."]}, "run_times": ["search of a film's placings with PET-MAD (188 atoms): 173 s on 16 vCPUs (Intel Xeon).", "r²SCAN+rVV10 relaxation of a slab, 5 runs (44 to 188 atoms): 76 to 1,415 s each on 16 vCPUs (AMD EPYC, Intel Xeon)."]}